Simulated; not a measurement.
{"formula": "LiSr3As2H", "space_group": "Pnma", "property": "Bader charges", "method": {"name": "r²SCAN, with Bader's analysis of the density", "program": "our DFT code", "known_error": "In our tests on over 100 crystals, our DFT code's and VASP's mean charges of an element differed by 0.01 e in the median, and by about 0.3 e at most, in perchlorates, where our DFT code's match a calculation with all the electrons."}, "notes": ["Sites are numbered by element in the order of the structure's list, and are given only where an element's atoms differ by 0.05 e or more.", "A Bader charge is not an oxidation state: in a salt it's usually smaller, and in an alloy it also counts how the atoms share the space.", "Our own script averages the atoms' charges, and gives any maximum of the density on a bond between two like atoms of a non-metal or metalloid to those atoms.", "The remaining notes are on the crystal's structure and ground state.", "The gap in r²SCAN is typically 20 to 30% too narrow, by our tests."], "values": {"mean_charges_e": {"Li": 0.85, "Sr": 1.41, "As": -2.13, "H": -0.8}, "charges_of_unlike_sites_e": {"As1": -2.1, "As2": -2.17}, "mean_basin_volumes_Å3": {"Li": 3.7, "Sr": 20.6, "As": 46.0, "H": 12.6}}, "structure": {"cell": {"a": 12.055, "b": 4.473, "c": 12.619}, "sites": [["Li", "4c", 0.1349, 0.25, 0.1431], ["Sr", "4c", 0.0624, 0.25, 0.3787], ["Sr", "4c", 0.2055, 0.25, 0.702], ["Sr", "4c", 0.3687, 0.25, 0.4399], ["As", "4c", 0.3127, 0.25, 0.0153], ["As", "4c", 0.4751, 0.25, 0.6759], ["H", "4c", 0.2385, 0.25, 0.2763]], "relaxed_in": "r²SCAN", "starting_structure": "a calculated one from the Materials Project"}, "ground_state": {"method": "r²SCAN", "program": "our DFT code", "energy_above_hull_meV_per_atom": 0, "magnetic_order": "none"}, "run_times": {"this_property": ["Our DFT code, r²SCAN single point with Bader charges (28 atoms, 81 k-points): 17 s on 16 vCPUs (AMD EPYC)."]}}